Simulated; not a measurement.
{"formula": "Hf4RhGa3", "space_group": "Pmm2", "property": "plasma frequency and Fermi velocity", "method": {"name": "r²SCAN", "program": "The DFT code and BoltzTraP2 26.3.1", "known_error": "In our tests on 28 metals, its plasma frequencies missed the measured ones by 13% in the median and were mostly too high, most of all in the magnets Fe and FeSn, at 1.7 and 2.6 times the measured."}, "notes": ["BoltzTraP2 interpolated the bands from 637 irreducible k-points. The sums over the Fermi surface are at 300 K, without spin–orbit coupling. The plasma frequency is Drude's, unscreened. All electrons are taken to have one mean free path λ, which isn't calculated. Correlations that make electrons heavier are left out."], "structure": {"cell": {"a": 3.771, "b": 3.841, "c": 10.163}, "sites": [["Hf", "1a", 0, 0, 0], ["Hf", "1b", 0, 0.5, 0.2952], ["Hf", "1c", 0.5, 0, 0.5023], ["Hf", "1d", 0.5, 0.5, 0.7873], ["Rh", "1a", 0, 0, 0.7384], ["Ga", "1b", 0, 0.5, 0.5654], ["Ga", "1c", 0.5, 0, 0.2274], ["Ga", "1d", 0.5, 0.5, 0.0693]], "relaxed_in": "r²SCAN", "starting_structure": "a calculated one from the Alexandria database"}, "values": {"plasma_frequency_eV": 3.45, "rms_fermi_velocity_1e5_m_per_s": 4.06, "resistivity_times_mean_free_path_1e-16_ohm_m2": 17.5, "lowest_plasma_frequency_eV": 2.14, "highest_plasma_frequency_eV": 4.11, "resistivity_times_mean_free_path_along_best_axis_1e-16_ohm_m2": 12.8, "resistivity_times_mean_free_path_along_worst_axis_1e-16_ohm_m2": 41.1}, "ground_state": {"method": "r²SCAN", "program": "dft", "energy_above_hull_meV_per_atom": 51, "magnetic_order": "none"}, "notes_on_the_results": {"notes": ["The plasma frequency is 4.11 eV along b, 3.78 along a and 2.14 along c, with a root mean square of 3.45. On their own k-mesh, these sums have 0.51 states per eV and atom at the Fermi level.", "The resistivity times λ is 12.8 × 10⁻¹⁶ Ω m² along b, 14.6 along a and 41.1 along c, with a harmonic mean of 17.5."]}, "run_times": {"this_property": ["r²SCAN single point with band energies (8 atoms, 324 k-points, bands at 100 k-points): 30 s on 4 vCPUs (AMD EPYC).", "r²SCAN single point with band energies, 4 runs (8 atoms, 324 k-points): from 20 s (bands at 252 k-points) to 29 s (bands at 637 k-points) on 16 vCPUs (AMD EPYC), summing to 99 s.", "BoltzTraP2, band interpolation and Boltzmann transport, 3 runs (8 atoms): from 4 s (5 bands, 100 irreducible k-points) to 5 s (6 bands, 637 irreducible k-points) on 4 vCPUs (AMD EPYC), summing to 14 s.", "Together these used 29 vCPU-minutes."]}}